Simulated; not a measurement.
{"formula": "CaGe4O9", "space_group": "C2", "property": "point defect", "of": {"defect": "O vacancy", "site": ["O", "4c", 0.2218, 0.6731, 0.4023]}, "method": {"name": "HSE06 supercell at one k-point, with the atoms held where r²SCAN left them after a search in PBEsol, and corrected for its size", "program": "VASP 6.6.1, with our DFT code for the band gap and the permittivities, and pydefect 0.10.1 for the correction", "known_error": "Seven anion vacancies' levels were 0.5 eV from measured ones on average."}, "notes": ["Charges from +2 to 0 were calculated, in a supercell of 70 atoms whose images lie 10.1 Å apart. There, at one mean-value k-point, away from Γ, VASP relaxed ten defect structures with PBEsol, and then, with r²SCAN, the best at each charge that the defect held. A relaxation stops, often at its first step in the second functional, once it is predicted to gain under 4 meV more in the first or 8 meV in the second, and that gain is counted. One that runs out of steps may have up to 50 meV left. The size correction (after Kumagai and Oba) uses a static permittivity of 11.2 to 12.0 by axis. Of three sites it is on the one that is lowest at a charge of +2, by 0.87 and 1.53 eV in PBEsol. Its other charges were started only there, and on another site its levels may differ. Of the five sites that O has, only three were calculated.", "Only the nearest neighbours are listed, so longer bonds may be left out.", "The remaining notes are on the crystal's structure and ground state.", "The gap in r²SCAN is typically 20 to 30% too narrow, by our tests."], "caution": "Some of these results are doubtful; see the notes after them.", "values": {"host_band_gap_eV": 5.17, "stable_charges": [2, 0], "further_charges_may_be_stable": true, "transition_levels": [{"charges": "+2/0", "above_valence_band_eV": 3.13, "below_conduction_band_eV": 2.04}]}, "structure": {"cell": {"a": 7.208, "b": 11.119, "c": 4.715, "beta": 116.13}, "sites": [["Ca", "2a", 0, 0, 0], ["Ge", "2a", 0, 0.6865, 0], ["Ge", "2b", 0, 0.5105, 0.5], ["Ge", "4c", 0.2249, 0.286, 0.3173], ["O", "2a", 0, 0.2295, 0], ["O", "4c", 0.1051, 0.8168, 0.8467], ["O", "4c", 0.1441, 0.5718, 0.8755], ["O", "4c", 0.2017, 0.4211, 0.4918], ["O", "4c", 0.2218, 0.6731, 0.4023]], "relaxed_in": "r²SCAN", "starting_structure": "a calculated one from the Open Quantum Materials Database"}, "ground_state": {"method": "r²SCAN", "program": "our DFT code", "energy_above_hull_meV_per_atom": 27, "magnetic_order": "none"}, "notes_on_the_results": {"notes": ["VASP then ran HSE06 on three of the defect's structures and on the perfect cell, with the atoms held. Those are the states that were stable in r²SCAN or might become so, and the hybrid hasn't tested any other charge. The valence-band top is the perfect cell's highest level, moved by r²SCAN's step from its k-point to the true top, and the gap of 5.2 eV is HSE06's by our DFT code.", "As the Fermi level rises through the gap, the defect's charge goes from +2 to 0. (+2/0) lies 3.13 eV above the valence-band top and 2.04 eV below the conduction-band bottom. It takes more than one electron at once (negative U), and there the charge +1 lies 0.64 eV higher. No negative state was found to be stable in the gap.", "Counting from the valence-band top, the study from r²SCAN's energies, in the same gap, has (+2/0) at 3.04 eV.", "At a charge of +2, one Ge atom nearby moves 1.4 Å away from the site, and then has 4 O at 1.73 to 1.88 Å. At a charge of 0, its 2 nearest Ge (at first 1.74 to 1.87 Å away) move by 0.1 to 0.3 Å inwards.", "No run was made at a negative charge, since the search stops where PBEsol shows no level of the defect's own for more electrons, so such a state isn't ruled out.", "HSE06 often makes so wide a gap too narrow, by a few tenths of an eV or, in the widest, by over 2 eV, so levels may lie further from one edge or both than is given, and one just inside the true gap may be missed."]}, "run_times": {"this_property": ["Our DFT code, r²SCAN single point (14 atoms, 60 k-points): 13 s on 4 vCPUs (AMD EPYC).", "Our DFT code, HSE06 single point with band energies (14 atoms, 36 k-points, bands at 3 k-points): 48 s on 16 vCPUs (AMD EPYC).", "Our DFT code, r²SCAN single point with band energies (14 atoms, 105 k-points, bands at 4 k-points): 20 s on 4 vCPUs (AMD EPYC).", "Our DFT code, r²SCAN DFPT Γ-point phonons, permittivity and Born charges with their ground state (14 atoms, 60 k-points, further k-points of its own for the field's response): 36 s on 16 vCPUs (AMD EPYC).", "pydefect, finite-size charge corrections, 10 runs: 2 to 3 s each on 4 vCPUs (AMD EPYC), summing to 23 s.", "Its runs, timed or not, include those on the perfect crystal, and the semilocal search for the defect's structures."]}}